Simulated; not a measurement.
{"formula": "EuPd2(SO4)4", "space_group": "C2/m", "property": "plasma frequency and Fermi velocity", "method": {"name": "r²SCAN", "program": "The DFT code and BoltzTraP2 26.3.1", "known_error": "In our tests on 28 metals, its plasma frequencies missed the measured ones by 13% in the median and were mostly too high, most of all in the magnets Fe and FeSn, at 1.7 and 2.6 times the measured."}, "notes": ["BoltzTraP2 interpolated the bands from 554 irreducible k-points. The sums over the Fermi surface are at 300 K, without spin–orbit coupling. The plasma frequency is Drude's, unscreened. All electrons are taken to have one mean free path λ, which isn't calculated. Correlations that make electrons heavier are left out.", "r²SCAN puts europium's filled 4f states too high, so the real crystal may be a semiconductor, with no Fermi surface.", "These are the figures of the magnetic order that is given, and can change much with that order.", "The remaining notes are on the crystal's structure and ground state.", "r²SCAN can make the volume of a compound of divalent Eu 5% too small. It also binds trivalent Eu too weakly, by about 0.6 eV for each Eu atom beyond its usual error, in our test against measurement.", "r²SCAN can choose the wrong magnetic order in a metal."], "caution": "Some of these results are doubtful; see the notes after them.", "values": {"plasma_frequency_eV": 0.63, "rms_fermi_velocity_1e5_m_per_s": 0.68, "resistivity_times_mean_free_path_1e-16_ohm_m2": 139, "lowest_plasma_frequency_eV": 0.14, "highest_plasma_frequency_eV": 1.07, "resistivity_times_mean_free_path_along_best_axis_1e-16_ohm_m2": 58.6, "resistivity_times_mean_free_path_along_worst_axis_1e-16_ohm_m2": 695, "spin_polarisation_of_current_percent": 100}, "structure": {"cell": {"a": 8.987, "b": 8.98, "c": 8.665, "beta": 111.18}, "sites": [["Eu", "2a", 0, 0, 0], ["Pd", "2c", 0, 0, 0.5], ["Pd", "2d", 0, 0.5, 0.5], ["S", "8j", 0.162, 0.249, 0.7385], ["O", "8j", 0.0164, 0.3473, 0.6699], ["O", "8j", 0.1396, 0.1576, 0.8666], ["O", "8j", 0.1674, 0.1535, 0.5971], ["O", "8j", 0.1934, 0.162, 0.2058]], "relaxed_in": "r²SCAN", "starting_structure": "a guess, made by putting other elements into another crystal's structure, and relaxing or resizing it with learned potentials"}, "ground_state": {"method": "r²SCAN", "program": "dft", "energy_above_hull_meV_per_atom": 6, "magnetic_order": "ferrimagnetic"}, "notes_on_the_results": {"notes": ["The plasma frequency is 1.07 eV along b, 0.21 at 7° from a and 0.14 at 7° from the normal to the ab plane, with a root mean square of 0.63.", "The resistivity times λ is 58.6 × 10⁻¹⁶ Ω m² along b, 332 at 6° from the normal to the bc plane and 695 at 6° from c, with a harmonic mean of 139.", "The mean plasma frequency is 0.63 eV for the majority spin and 0.01 eV for the minority spin, which add in squares. In these sums the two spins have 0.47 and 0.00 states per eV and atom. With one relaxation time, the current's spin polarisation is 100%, in favour of the majority spin.", "A plasma frequency under 0.2 eV may be mostly the k-mesh's noise.", "Its free electrons move almost only along one direction. Such a metal often opens a gap by a Peierls distortion, which needs a larger cell or less symmetry than the relaxation allows.", "The remaining notes are on the crystal's structure and ground state.", "Its Eu has a moment of about 6 μB, which marks it as trivalent, or nearly so. The real trivalent ion has no moment in its ground state, since its orbital moment, which is left out here, cancels its spin. r²SCAN also puts its one empty majority-spin 4f level at or just above the Fermi level, which closes any real gap or makes it far too narrow.", "r²SCAN puts europium's filled 4f states too high, which often closes a gap, and then makes its magnetic order unreliable. In that functional the crystal's electrons nearly fill whole bands, so the real one may well be a semiconductor."]}, "run_times": {"this_property": ["r²SCAN single point with band energies, 6 runs (23 atoms, 360 k-points, spin-polarised): from 40 s (bands at 78 k-points) to 1.8 min (bands at 320 k-points) on 16 vCPUs, summing to 7.4 min.", "BoltzTraP2, band interpolation and Boltzmann transport, 3 runs (23 atoms, 10 bands): from 3 s (78 irreducible k-points) to 5 s (554 irreducible k-points) on 4 vCPUs (AMD EPYC), summing to 11 s.", "Together these used 2.0 vCPU-hours."]}}